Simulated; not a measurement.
{"formula": "Sc5Ga3Al", "space_group": "P6_3/mcm", "property": "electric field gradients and quadrupole couplings", "method": {"name": "r²SCAN", "program": "dft", "known_error": "In our tests on 74 crystals, none a known magnet or with a U, 83 quadrupole couplings lay typically 10% from the measured ones, but small ones can be far off, and in four salts with nearly degenerate d orbitals Fe's Mössbauer splittings were mostly 1.6 to 3 times too large."}, "notes": ["The gradients are for atoms at rest. Vzz is the tensor's principal value of largest size. A coupling is the size of eQVzz/h, for the isotope's tabulated quadrupole moment Q (Stone, IAEA, INDC(NDS)-0833, 2021). A site's number counts its element's sites in the structure's order.", "The gradients are those of the magnetic state, whose order, uneven filling of the orbitals or slight distortion can give a site a gradient or an asymmetry that the structure's symmetry forbids. Where it makes a site's atoms differ, the largest is given. An NQR line leaves out the hyperfine field of that order, which would split it."], "caution": "Some of these results are doubtful; see the notes after them.", "structure": {"cell": {"a": 8.274, "c": 5.98}, "sites": [["Sc", "4d", "1/3", "2/3", 0], ["Sc", "6g", 0.2907, 0, 0.25], ["Ga", "6g", 0.6307, 0, 0.25], ["Al", "2b", 0, 0, 0]], "relaxed_in": "r²SCAN", "starting_structure": "a calculated one from the Alexandria database"}, "values": {"sites": {"Sc1": {"Vzz_1e21_V_per_m2": -0.42, "asymmetry": 0.0, "isotope": "45Sc", "quadrupole_coupling_size_MHz": 2.25, "highest_NQR_line_MHz": 0.483}, "Sc2": {"Vzz_1e21_V_per_m2": -1.67, "asymmetry": 0.11, "isotope": "45Sc", "quadrupole_coupling_size_MHz": 8.88, "highest_NQR_line_MHz": 1.9}, "Ga": {"Vzz_1e21_V_per_m2": -6.3, "asymmetry": 0.01, "isotope": "69Ga", "quadrupole_coupling_size_MHz": 26.1, "highest_NQR_line_MHz": 13.0}, "Al": {"Vzz_1e21_V_per_m2": -0.54, "asymmetry": 0.0, "Vzz_axis": "along c (towards a neighbouring Al)", "isotope": "27Al", "quadrupole_coupling_size_MHz": 1.92, "highest_NQR_line_MHz": 0.576}}}, "ground_state": {"method": "r²SCAN", "program": "dft", "energy_above_hull_meV_per_atom": 57, "magnetic_order": "ferromagnetic", "kind_of_order_is_decided_in_this_method": false}, "notes_on_the_results": {"notes": ["By Löwdin's projections, Al's p orbital along the axis of Vzz holds 0.73 electrons, and the two across it 0.74 each on average. These counts move charge from anions to cations, so they compare only between sites with like neighbours, and to about 0.03 electron. In our tests an imbalance of under 0.2 electron followed the gradient poorly.", "At Sc1, Sc2 and Ga, a coarser mesh of k-points may change the gradient by up to a quarter, or by 0.04 × 10²¹ V/m² where it is small.", "The remaining notes are on the crystal's structure and ground state.", "The magnetic order is undecided, since the lowest states are too close to rank with confidence. DFT often gives a metal weak moments that the real one lacks, so this one's may not be real."]}, "run_times": {"this_property": ["r²SCAN single point with electric field gradients, 2 runs (18 atoms, spin-polarised): 41 s (324 k-points) and 62 s (704 k-points) on 16 vCPUs (AMD EPYC).", "r²SCAN single point (18 atoms, 324 k-points, spin-polarised): 59 s on 16 vCPUs (AMD EPYC).", "Together these used 43 vCPU-minutes."]}}